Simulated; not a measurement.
{"material": "amorphous Be₂Y₂O₅ on monolayer MoS₂", "family": "amorphous insulators on monolayer channels", "design": {"channel": "MoS2", "host": "Be", "guest": "Y", "share": 0.5, "nitrogen": 0}, "what": "one periodic stack of amorphous Be₂Y₂O₅ and monolayer MoS₂, with two interfaces", "formula": "Be28Mo12Y28H8O74S24", "method": "A stack is periodic, with one perfect trigonal prismatic sheet of 12 formula units between the two faces of a film of the insulator. The film was melted and quenched alone by the learned potential PET-MAD, with every mass set to 25 u, and four hydrogens on each face, which extra anions balance (two H₂O in an oxide). Restraints kept it within 21 Å, the anions apart, and each hydrogen on an anion near its face. That potential, with D3's dispersion, laid the sheet on the film and set the stack's height. Then r²SCAN+rVV10 relaxed its atoms for up to about eight steps at Γ, and r²SCAN at one other k-point lined up the sheet and the film's middle by the potentials at their atoms. The insulator's edges are medians over 6 cells of the glass alone, which PET-MAD quenched and r²SCAN relaxed. They are from PBE0 with 1/ε∞ of exact exchange, in one snapshot of PET-MAD's zero-point and 300 K vibrations. The sheet is cut from the 2H crystal, as r²SCAN+rVV10 relaxes that. Its edges are the free sheet's in HSE06, each moved as spin–orbit coupling moves r²SCAN's. The code is our DFT code, but for the crystal, the spin–orbit shifts and the glass's ε∞, which are VASP's.", "check_against_measurements": {"summary": "This method failed its check, against 20 barriers for holes by photoemission on MoS₂ and WS₂ of one or more layers. A change of insulator was 1.31 eV off (root mean square), where 0.5 was allowed and predicting no change gives 1.28. The values were 1.0 eV off, and the worst, one each of TiO₂ and ZnO, 2.5 eV. Three changes of channel on silica were 0.95 eV off, against 0.57. Six conduction edges by internal photoemission were from 0.4 eV too low to 1.4 eV too high. These figures are from before hydrogen was tethered to the anions in the melt. The channel's gap, which the barrier for electrons subtracts, is unchecked, as are the density, the permittivity and the bonds.", "properties": {}}, "caveats": ["The barriers rest on the dipoles of the film's faces, which the potential and the assumed amount of hydrogen set, and the standard errors leave that out. The potential feels no long-range field, and nothing keeps a film unpolarised. So a stack's barriers are for the film's middle, between faces whose own can differ by 2 eV. An insulator that is grown on a sheet may meet it quite differently, and its screening of the sheet's gap isn't included.", "A stack has a gap if r²SCAN gives it over 0.3 eV at its one k-point. The others are averaged in, and the mean is unsound if they are the majority.", "By our own rule, a cell is partly crystallised if its cations' strongest Bragg peak is over half a perfect crystal's. Glassy ones have 0.15 to 0.4 of it, and some lie between.", "The hybrid's gaps of these glasses can miss those of real films by about 2 eV either way. Silica's is 9.9 eV against a measured 8.9 (Afanas'ev and Stesmans, 2000).", "The quick quench leaves defects in some films, such as molecules of water, or silicon with under four anions."], "this_stack": {"electron_barrier_ev": 3.994, "hole_barrier_ev": 0.497, "r2scan_gap_at_one_k_point_ev": 1.251}, "mean_of_all_stacks": {"electron_barrier_ev": 3.747, "hole_barrier_ev": 0.743, "percent_with_a_gap": 100.0}, "partly_crystallised": false, "strongest_bragg_peak_of_the_cations": 0.16, "closest_pair_across_without_hydrogen": {"atoms": "S–O", "angstrom": 2.89}, "hydrogens_on_no_anion": 0, "oxygens_with_two_or_more_hydrogens": 0, "quench_ps": 15.6, "structure_from_learned_potential": {"lattice_angstrom": [[11.0, 0.0, 0.0], [-5.5, 9.526, 0.0], [0.0, 0.0, 23.211]], "sites_fractional": [["Mo", 0.1694, 0.6764, 0.0624], ["S", 0.8376, 0.3415, 0.9936], ["S", 0.8344, 0.3388, 0.1272], ["Mo", 0.3371, 0.008, 0.0609], ["S", 0.0046, 0.6752, 0.9938], ["S", 0.0025, 0.6762, 0.1284], ["Mo", 0.1721, 0.175, 0.061], ["S", 0.8374, 0.8409, 0.993], ["S", 0.8364, 0.8414, 0.1274], ["Mo", 0.3369, 0.5082, 0.0617], ["S", 0.0076, 0.1788, 0.9951], ["S", 0.0039, 0.173, 0.1277], ["Mo", 0.5025, 0.8404, 0.0609], ["S", 0.1675, 0.5098, 0.9969], ["S", 0.1699, 0.5092, 0.1295], ["Mo", 0.5033, 0.3417, 0.0605], ["S", 0.1699, 0.0072, 0.9938], ["S", 0.1698, 0.0074, 0.1279], ["Mo", 0.6704, 0.6751, 0.0602], ["S", 0.3365, 0.3417, 0.9939], ["S", 0.3377, 0.3418, 0.1277], ["Mo", 0.8369, 0.0074, 0.0602], ["S", 0.5025, 0.674, 0.9937], ["S", 0.5049, 0.6757, 0.1281], ["Mo", 0.6693, 0.1746, 0.0602], ["S", 0.3354, 0.8396, 0.9944], ["S", 0.3376, 0.8428, 0.1286], ["Mo", 0.8365, 0.5083, 0.0607], ["S", 0.5036, 0.1755, 0.9937], ["S", 0.504, 0.1758, 0.1275], ["Mo", 0.0028, 0.8409, 0.0606], ["S", 0.67, 0.508, 0.9935], ["S", 0.6685, 0.5092, 0.1273], ["Mo", 0.0028, 0.3415, 0.0621], ["S", 0.6683, 0.0074, 0.9939], ["S", 0.6701, 0.0083, 0.127], ["O", 0.0594, 0.307, 0.6909], ["O", 0.5264, 0.3928, 0.7235], ["Y", 0.6955, 0.5452, 0.2996], ["Be", 0.1821, 0.4181, 0.7291], ["O", 0.3256, 0.5236, 0.6908], ["Be", 0.4246, 0.3078, 0.3042], ["Be", 0.7316, 0.6459, 0.4115], ["O", 0.9912, 0.3056, 0.2538], ["O", 0.8538, 0.0508, 0.69], ["Be", 0.799, 0.5882, 0.5925], ["O", 0.8144, 0.4674, 0.2408], ["O", 0.2518, 0.4934, 0.8812], ["O", 0.1621, 0.9789, 0.3826], ["O", 0.5987, 0.8587, 0.4904], ["O", 0.9389, 0.7026, 0.4834], ["Be", 0.6784, 0.8328, 0.4429], ["Y", 0.0318, 0.1509, 0.5052], ["Be", 0.006, 0.2433, 0.6301], ["O", 0.3396, 0.2866, 0.3654], ["O", 0.8852, 0.2662, 0.6089], ["Y", 0.3862, 0.5695, 0.802], ["Y", 0.0985, 0.2668, 0.8574], ["O", 0.061, 0.1515, 0.3611], ["O", 0.2406, 0.3345, 0.7772], ["Y", 0.8799, 0.3508, 0.5231], ["Y", 0.2632, 0.8928, 0.3293], ["O", 0.1934, 0.1431, 0.4591], ["O", 0.4659, 0.4957, 0.3083], ["Y", 0.8518, 0.8876, 0.6212], ["O", 0.5374, 0.4151, 0.4957], ["O", 0.2856, 0.2221, 0.6742], ["Y", 0.014, 0.5277, 0.2974], ["Y", 0.344, 0.7339, 0.6587], ["O", 0.2992, 0.1179, 0.5809], ["O", 0.1002, 0.7409, 0.2835], ["O", 0.6773, 0.0462, 0.7974], ["O", 0.1155, 0.7328, 0.8024], ["O", 0.2436, 0.9341, 0.4916], ["Be", 0.4227, 0.3634, 0.6735], ["O", 0.3561, 0.7429, 0.7666], ["Y", 0.1057, 0.1224, 0.7327], ["O", 0.834, 0.6178, 0.8532], ["O", 0.2943, 0.877, 0.5977], ["O", 0.9248, 0.924, 0.5291], ["O", 0.4574, 0.44, 0.6133], ["O", 0.8049, 0.2607, 0.7205], ["O", 0.9402, 0.6802, 0.624], ["O", 0.5535, 0.2151, 0.6564], ["Be", 0.7029, 0.3031, 0.2858], ["O", 0.5668, 0.8773, 0.2657], ["Y", 0.0015, 0.7721, 0.7148], ["O", 0.7013, 0.8681, 0.3801], ["O", 0.5753, 0.2163, 0.7743], ["Be", 0.8175, 0.1414, 0.8332], ["Be", 0.1905, 0.6666, 0.7615], ["Y", 0.188, 0.3197, 0.3033], ["Be", 0.4493, 0.4527, 0.382], ["O", 0.8043, 0.3916, 0.3371], ["O", 0.7522, 0.3828, 0.4526], ["O", 0.1296, 0.4983, 0.7749], ["O", 0.7648, 0.4331, 0.586], ["Y", 0.9068, 0.9252, 0.3408], ["O", 0.5004, 0.0855, 0.5338], ["Be", 0.8441, 0.1573, 0.2642], ["O", 0.8511, 0.0227, 0.2669], ["O", 0.4773, 0.9511, 0.691], ["O", 0.3361, 0.5782, 0.5792], ["O", 0.0856, 0.9745, 0.6588], ["Y", 0.3999, 0.253, 0.8118], ["O", 0.0783, 0.178, 0.5968], ["O", 0.7155, 0.721, 0.4625], ["Be", 0.3567, 0.4954, 0.628], ["Y", 0.3312, 0.0343, 0.6665], ["Be", 0.8424, 0.4303, 0.3985], ["O", 0.7352, 0.6744, 0.5672], ["O", 0.9867, 0.9188, 0.7836], ["Y", 0.7828, 0.9155, 0.7708], ["O", 0.5068, 0.4612, 0.837], ["Be", 0.6304, 0.4139, 0.448], ["Be", 0.7108, 0.883, 0.2598], ["O", 0.8251, 0.2872, 0.8376], ["Be", 0.5781, 0.2857, 0.7154], ["O", 0.4379, 0.0303, 0.2714], ["O", 0.2714, 0.024, 0.7612], ["O", 0.8684, 0.07, 0.8794], ["O", 0.1987, 0.5144, 0.3281], ["Y", 0.421, 0.8908, 0.4747], ["O", 0.3643, 0.8015, 0.3846], ["Y", 0.2101, 0.5561, 0.4225], ["Be", 0.1928, 0.5421, 0.5419], ["O", 0.9495, 0.1657, 0.7862], ["Be", 0.1877, 0.1352, 0.6182], ["O", 0.5611, 0.3088, 0.2878], ["Be", 0.9537, 0.6714, 0.4207], ["O", 0.4178, 0.5618, 0.4171], ["Be", 0.1972, 0.1547, 0.3915], ["Be", 0.9131, 0.2067, 0.7252], ["O", 0.1943, 0.1433, 0.8593], ["Y", 0.5279, 0.2898, 0.568], ["O", 0.6066, 0.7241, 0.7959], ["Be", 0.7103, 0.9841, 0.5298], ["Be", 0.7199, 0.2177, 0.7806], ["O", 0.2519, 0.6844, 0.4997], ["O", 0.6184, 0.4951, 0.3932], ["O", 0.3757, 0.0284, 0.8654], ["Y", 0.6822, 0.5788, 0.7752], ["O", 0.8647, 0.7028, 0.3739], ["O", 0.2954, 0.2205, 0.2593], ["O", 0.71, 0.1662, 0.2664], ["Y", 0.5269, 0.5951, 0.5241], ["O", 0.7193, 0.7535, 0.281], ["Y", 0.098, 0.7424, 0.5502], ["O", 0.8184, 0.128, 0.503], ["Y", 0.9364, 0.4691, 0.6595], ["Y", 0.1355, 0.9226, 0.8444], ["O", 0.6868, 0.9386, 0.5937], ["O", 0.0665, 0.536, 0.5775], ["Y", 0.4997, 0.714, 0.3348], ["Y", 0.4547, 0.9637, 0.786], ["Be", 0.3344, 0.0132, 0.5491], ["O", 0.1443, 0.6776, 0.6941], ["Y", 0.6825, 0.0967, 0.6486], ["Be", 0.191, 0.0053, 0.4502], ["O", 0.858, 0.5409, 0.7397], ["O", 0.1044, 0.4003, 0.4945], ["Be", 0.8425, 0.7658, 0.509], ["Y", 0.9464, 0.5078, 0.8175], ["O", 0.7908, 0.761, 0.7059], ["O", 0.0018, 0.5626, 0.4016], ["Be", 0.574, 0.0206, 0.2658], ["H", 0.804, 0.47, 0.1999], ["H", 0.0013, 0.3155, 0.2125], ["H", 0.4695, 0.1318, 0.2723], ["H", 0.323, 0.2131, 0.221], ["H", 0.817, 0.036, 0.9146], ["H", 0.3043, 0.5135, 0.9164], ["H", 0.4122, 0.0414, 0.9039], ["H", 0.7782, 0.5982, 0.8875]]}, "structure_after_r2scan": {"lattice_angstrom": [[11.0, 0.0, 0.0], [-5.5, 9.526, 0.0], [0.0, 0.0, 23.211]], "sites_fractional": [["Mo", 0.1879, 0.7001, 0.0649], ["S", 0.8551, 0.3663, 0.9959], ["S", 0.8539, 0.3654, 0.1306], ["Mo", 0.3549, 0.032, 0.0642], ["S", 0.0222, 0.6999, 0.9964], ["S", 0.0209, 0.7009, 0.1307], ["Mo", 0.1893, 0.1991, 0.0634], ["S", 0.8544, 0.8657, 0.9956], ["S", 0.8534, 0.866, 0.1306], ["Mo", 0.3543, 0.5331, 0.0638], ["S", 0.0243, 0.202, 0.9964], ["S", 0.022, 0.198, 0.1302], ["Mo", 0.5205, 0.865, 0.0643], ["S", 0.1871, 0.5351, 0.9977], ["S", 0.1877, 0.5325, 0.1322], ["Mo", 0.5215, 0.3658, 0.0633], ["S", 0.1885, 0.0314, 0.9963], ["S", 0.1877, 0.032, 0.1311], ["Mo", 0.6873, 0.6996, 0.063], ["S", 0.3556, 0.3663, 0.9966], ["S", 0.3553, 0.3666, 0.1305], ["Mo", 0.8547, 0.0324, 0.063], ["S", 0.5199, 0.6991, 0.996], ["S", 0.5214, 0.6989, 0.1313], ["Mo", 0.6881, 0.1996, 0.0635], ["S", 0.3539, 0.8645, 0.9972], ["S", 0.3552, 0.8662, 0.1322], ["Mo", 0.8543, 0.5326, 0.0634], ["S", 0.5211, 0.1987, 0.9962], ["S", 0.5219, 0.1997, 0.1312], ["Mo", 0.0206, 0.8663, 0.0635], ["S", 0.6878, 0.5325, 0.996], ["S", 0.6865, 0.5331, 0.1303], ["Mo", 0.0215, 0.3668, 0.0639], ["S", 0.6855, 0.0316, 0.9969], ["S", 0.6887, 0.033, 0.1307], ["O", 0.0536, 0.3039, 0.6907], ["O", 0.5213, 0.3856, 0.7228], ["Y", 0.6911, 0.5373, 0.2982], ["Be", 0.1775, 0.4119, 0.7293], ["O", 0.3216, 0.5182, 0.6918], ["Be", 0.4179, 0.3027, 0.303], ["Be", 0.7253, 0.6371, 0.4102], ["O", 0.979, 0.2982, 0.2578], ["O", 0.8532, 0.05, 0.689], ["Be", 0.7951, 0.5841, 0.5903], ["O", 0.8394, 0.5143, 0.2384], ["O", 0.2656, 0.4778, 0.8863], ["O", 0.153, 0.9685, 0.3811], ["O", 0.5944, 0.8528, 0.4896], ["O", 0.933, 0.6943, 0.4823], ["Be", 0.6699, 0.8228, 0.4414], ["Y", 0.0297, 0.1467, 0.5053], ["Be", 0.9959, 0.2333, 0.6307], ["O", 0.3322, 0.2769, 0.3643], ["O", 0.8779, 0.2596, 0.6083], ["Y", 0.3807, 0.5653, 0.8012], ["Y", 0.0977, 0.2633, 0.8558], ["O", 0.0535, 0.1434, 0.3595], ["O", 0.2362, 0.3262, 0.7759], ["Y", 0.8763, 0.3445, 0.5219], ["Y", 0.2632, 0.8898, 0.3287], ["O", 0.1867, 0.1344, 0.4575], ["O", 0.4585, 0.4841, 0.3067], ["Y", 0.8497, 0.8832, 0.6189], ["O", 0.5309, 0.4078, 0.4951], ["O", 0.2815, 0.2155, 0.6733], ["Y", 0.0107, 0.524, 0.2983], ["Y", 0.3353, 0.7265, 0.6582], ["O", 0.2945, 0.1122, 0.5796], ["O", 0.1146, 0.7359, 0.2801], ["O", 0.6735, 0.0397, 0.798], ["O", 0.1026, 0.7222, 0.802], ["O", 0.2383, 0.9266, 0.4904], ["Be", 0.4178, 0.3575, 0.6728], ["O", 0.3474, 0.737, 0.7685], ["Y", 0.0976, 0.1176, 0.729], ["O", 0.8149, 0.5949, 0.8513], ["O", 0.2901, 0.8706, 0.5971], ["O", 0.9197, 0.918, 0.5262], ["O", 0.4532, 0.4353, 0.6133], ["O", 0.8012, 0.2586, 0.7222], ["O", 0.9365, 0.6767, 0.622], ["O", 0.5508, 0.2089, 0.6561], ["Be", 0.6778, 0.2724, 0.2975], ["O", 0.5579, 0.8644, 0.2626], ["Y", 0.9969, 0.7664, 0.7129], ["O", 0.6901, 0.8557, 0.3781], ["O", 0.5696, 0.2092, 0.7743], ["Be", 0.8155, 0.1368, 0.8338], ["Be", 0.1828, 0.6585, 0.7628], ["Y", 0.1836, 0.3143, 0.3037], ["Be", 0.4436, 0.4437, 0.3814], ["O", 0.7947, 0.3848, 0.3352], ["O", 0.744, 0.3724, 0.4511], ["O", 0.1266, 0.49, 0.7781], ["O", 0.7611, 0.4291, 0.5836], ["Y", 0.8979, 0.9161, 0.3407], ["O", 0.495, 0.08, 0.532], ["Be", 0.8351, 0.1477, 0.2685], ["O", 0.8426, 0.014, 0.266], ["O", 0.4716, 0.9426, 0.6908], ["O", 0.332, 0.5745, 0.5797], ["O", 0.0827, 0.9675, 0.6576], ["Y", 0.3957, 0.2497, 0.8101], ["O", 0.0696, 0.1676, 0.5978], ["O", 0.7093, 0.7127, 0.4609], ["Be", 0.3541, 0.4925, 0.6283], ["Y", 0.3276, 0.0288, 0.6658], ["Be", 0.8352, 0.4231, 0.3975], ["O", 0.7305, 0.67, 0.5659], ["O", 0.9826, 0.9158, 0.7818], ["Y", 0.7778, 0.9099, 0.7687], ["O", 0.5039, 0.4576, 0.8364], ["Be", 0.6229, 0.4051, 0.4472], ["Be", 0.7034, 0.8727, 0.2596], ["O", 0.8171, 0.2797, 0.8391], ["Be", 0.5764, 0.2805, 0.7152], ["O", 0.4276, 0.0173, 0.2642], ["O", 0.2676, 0.0163, 0.7609], ["O", 0.8699, 0.0729, 0.8825], ["O", 0.1995, 0.5113, 0.3272], ["Y", 0.4179, 0.8856, 0.4743], ["O", 0.3615, 0.7959, 0.3836], ["Y", 0.2056, 0.5491, 0.4225], ["Be", 0.1895, 0.5368, 0.5416], ["O", 0.9442, 0.1597, 0.7864], ["Be", 0.1825, 0.1271, 0.6174], ["O", 0.5526, 0.2964, 0.288], ["Be", 0.9488, 0.6646, 0.4196], ["O", 0.4113, 0.5528, 0.4157], ["Be", 0.1889, 0.1443, 0.3901], ["Be", 0.9089, 0.2045, 0.7258], ["O", 0.1938, 0.1399, 0.8616], ["Y", 0.5247, 0.2832, 0.5672], ["O", 0.6001, 0.7197, 0.7933], ["Be", 0.7081, 0.9797, 0.5282], ["Be", 0.7129, 0.2092, 0.7819], ["O", 0.248, 0.6776, 0.4987], ["O", 0.6115, 0.4862, 0.3923], ["O", 0.3696, 0.016, 0.8663], ["Y", 0.6762, 0.5744, 0.7714], ["O", 0.8588, 0.693, 0.3722], ["O", 0.2897, 0.2173, 0.2566], ["O", 0.6974, 0.1503, 0.2733], ["Y", 0.5215, 0.5881, 0.5237], ["O", 0.7159, 0.745, 0.2784], ["Y", 0.0942, 0.7367, 0.5489], ["O", 0.8166, 0.1233, 0.5011], ["Y", 0.9289, 0.4634, 0.6571], ["Y", 0.1339, 0.9195, 0.8405], ["O", 0.6867, 0.9373, 0.5925], ["O", 0.0627, 0.5308, 0.5767], ["Y", 0.4848, 0.7, 0.3331], ["Y", 0.4508, 0.9574, 0.786], ["Be", 0.3295, 0.0077, 0.5477], ["O", 0.1356, 0.6656, 0.695], ["Y", 0.6781, 0.0898, 0.6491], ["Be", 0.184, 0.9963, 0.449], ["O", 0.8481, 0.5351, 0.7355], ["O", 0.1015, 0.3939, 0.4942], ["Be", 0.8363, 0.7585, 0.5074], ["Y", 0.9325, 0.4957, 0.8125], ["O", 0.7864, 0.758, 0.7041], ["O", 0.9952, 0.5536, 0.4001], ["Be", 0.563, 0.0055, 0.2644], ["H", 0.8795, 0.5788, 0.2068], ["H", 0.9874, 0.3069, 0.2163], ["H", 0.4578, 0.118, 0.2649], ["H", 0.3208, 0.209, 0.219], ["H", 0.8154, 0.042, 0.9172], ["H", 0.3381, 0.4715, 0.9075], ["H", 0.4092, 0.0326, 0.9044], ["H", 0.7429, 0.5609, 0.8805]]}, "definitions": "The barrier for holes is the channel's valence edge less the insulator's, and that for electrons is the insulator's conduction edge less the channel's. By our own rule, the glass's valence edge passes over one filled level for every 20 anions, which in oxides usually puts it 0.2 to 0.7 eV under the highest, and with nitrogen can put it further. Its conduction edge passes over up to as many empty levels that are spread over fewer than ten atoms.", "run_times": ["r²SCAN and HSE06 on the channel in our DFT code, 2 runs (3 to 12 atoms): 8 to 30 s each on 16 vCPUs (AMD EPYC, Intel Xeon).", "melt, quench and vibrations of the glass with PET-MAD, 6 runs (117 atoms): 1,626 to 2,444 s each on 4 vCPUs (AMD EPYC).", "r²SCAN relaxation of the glass in our DFT code, 6 runs (117 atoms): 111 to 686 s each on 16 vCPUs (AMD EPYC, Intel Xeon).", "levels of the glass in our DFT code, once with HSE06 and twice with dielectric-dependent PBE0, 6 runs (117 atoms): 167 to 436 s each on 16 vCPUs (AMD EPYC, Intel Xeon).", "melt and quench of the film with PET-MAD, 16 runs (138 atoms): 2,258 to 4,412 s each on 4 vCPUs (AMD EPYC).", "relaxation of the sheet on the film with PET-MAD and D3, 16 runs (174 atoms): 532 to 714 s each on 4 vCPUs (AMD EPYC).", "r²SCAN+rVV10 relaxation of the stack in our DFT code, 16 runs (174 atoms): 68 to 179 s each on 16 vCPUs (AMD EPYC, Intel Xeon)."]}